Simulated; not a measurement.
{"formula": "WRu5", "space_group": "Amm2", "property": "relaxed structure and formation energy", "method": {"name": "r²SCAN", "program": "dft", "known_error": "On alloys and other crystals with few anions or none in our tests, it missed measured formation enthalpies by 0.05 eV per atom and volumes by 1.5% on average. Its competing phases and elements may have used any of our builds. Put on one zero, their energies agreed within 0.13 meV per atom in nine of ten, but about one magnetic run in fifty ended in another state."}, "notes": ["A learned potential took the relaxation's first steps, and DFT finished it. No distortion of lower symmetry was looked for, except any that an order of spins or orbitals brings, so the crystal may be unstable against one.", "The values with spin–orbit coupling rest on a further run, with no atom moved. All the others leave it out.", "The hull is built from a list of measured and predicted phases of these elements, in the same method. Most of those were relaxed by a learned potential and then loosely by DFT, which in a few left the potential's cell as it was.", "In our tests the cohesive energies of 22 transition metals missed by 0.4 eV per atom on average, and a compound carries its elements' errors in proportion.", "The states at the Fermi level are averaged over about 0.1 eV.", "A label such as Ru1 counts that element's sites, in the structure's order.", "The formation energy is relative to bcc W and hcp Ru."], "caution": "Some of these results are doubtful; see the notes after them.", "values": {"formation_energy_eV_per_atom": 0.0, "energy_above_hull_meV_per_atom": 48, "cohesive_energy_eV_per_atom": 6.57, "band_gap_eV": 0.0, "states_at_fermi_level_per_eV_per_atom": 0.86, "unenhanced_sommerfeld_coefficient_mJ_per_K2_per_mol_of_atoms": 2.03, "density_g_per_cm3": 13.73, "volume_Å3_per_atom": 13.89, "magnetic_order": "none", "formation_energy_with_spin_orbit_eV_per_atom": 0.003, "band_gap_with_spin_orbit_eV": 0.0, "states_at_fermi_level_with_spin_orbit_per_eV_per_atom": 0.87, "dimensions_of_bonding": 3, "is_polar": true, "nearest_neighbours_Å": {"Ru–Ru": 2.65, "W–Ru": 2.67}, "neighbours": {"W": "10 Ru at 2.67 to 2.78 Å and 2 W at 2.73 Å [anticuboctahedron]", "Ru1": "10 Ru at 2.65 to 2.73 Å and 2 W at 2.78 Å [anticuboctahedron]", "Ru2": "10 Ru (6 at 2.67, 2 at 2.68 and 2 at 2.73 Å) and 2 W at 2.72 Å [anticuboctahedron]", "Ru3": "2 W at 2.67 Å and 10 Ru (4 at 2.67, 4 at 2.73 and 2 at 2.74 Å) [anticuboctahedron]", "Ru4": "4 W at 2.68 Å and 8 Ru at 2.69 to 2.74 Å [anticuboctahedron]", "Ru5": "12 Ru at 2.65 to 2.73 Å [anticuboctahedron]"}, "lowest_mixture_of_other_formulas": [{"formula": "W3Ru13", "space_group": "P-6m2", "share_of_atoms": 0.667, "formation_energy_eV_per_atom": -0.052, "structure_is_from": "our own calculations"}, {"formula": "WRu7", "space_group": "P-3m1", "share_of_atoms": 0.333, "formation_energy_eV_per_atom": -0.039, "structure_is_from": "our own calculations"}], "energy_above_that_mixture_meV_per_atom": 48}, "structure": {"cell": {"a": 4.309, "b": 2.732, "c": 14.162}, "sites": [["W", "2a", 0, 0, 0], ["Ru", "2a", 0, 0, 0.3292], ["Ru", "2a", 0, 0, 0.6663], ["Ru", "2b", 0.5, 0, 0.1109], ["Ru", "2b", 0.5, 0, 0.4428], ["Ru", "2b", 0.5, 0, 0.7775]], "relaxed_in": "r²SCAN", "before_relaxation": {"source": "a calculated one from the Alexandria database", "space_group": "Amm2", "cell": {"a": 4.357, "b": 2.756, "c": 14.249}, "sites": [["W", "2a", 0, 0, 0], ["Ru", "2a", 0, 0, 0.33], ["Ru", "2a", 0, 0, 0.6661], ["Ru", "2b", 0.5, 0, 0.1114], ["Ru", "2b", 0.5, 0, 0.4439], ["Ru", "2b", 0.5, 0, 0.7782]]}}, "notes_on_the_results": {"notes": ["Another structure of this formula, one from Alexandria in space group P-62m, lies 29 meV per atom below the crystal. That structure has a formation energy of −0.028 eV per atom and 13.9 Å³ per atom, and is listed with 6 atoms in its primitive cell. On its own mesh of k-points, that structure's gap is zero in r²SCAN.", "No lower state came from starting with parallel or opposed spins."]}, "run_times": {"relaxation_and_ground_state": ["The learned potential PET-MAD, first guess at the structure, which DFT may not use (6 atoms): 13 s on 4 vCPUs (Intel Xeon).", "r²SCAN single point, 18 runs (6 atoms): from 11 s (120 k-points, spin-polarised) to 48 s (360 k-points, spin-polarised, light settings) on 4 vCPUs (Intel Xeon), summing to 8.9 min.", "r²SCAN single point, 2 runs (12 atoms, 200 k-points, spin-polarised, light settings): 31 s each on 16 vCPUs (Intel Xeon).", "r²SCAN relaxation (6 atoms, 450 k-points, 5 steps): 37 s on 4 vCPUs (Intel Xeon).", "r²SCAN relaxation (6 atoms, 1,080 k-points, 4 steps): 14 s on 16 vCPUs (Intel Xeon).", "r²SCAN single point with band energies (6 atoms, 560 k-points, bands at 415 k-points): 18 s on 16 vCPUs (Intel Xeon).", "r²SCAN single point with density of states (6 atoms, 288 k-points, 2,304-point k-mesh for the density of states): 54 s on 4 vCPUs (Intel Xeon).", "r²SCAN+SOC single point with density of states (6 atoms, 288 k-points, 2,304-point k-mesh for the density of states): 24 s on 16 vCPUs (AMD EPYC).", "Together these used 74 vCPU-minutes."]}}